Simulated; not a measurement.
{"material": "amorphous Hf₈₄La₁₆ oxide", "family": "amorphous high-κ oxides", "design": {"base": "Hf", "second": "La", "second_percent": 16, "third": null, "third_percent": 0, "fourth": null, "fourth_percent": 0, "nitrogen": 0}, "nominal_atomic_percent": {"Hf": 28.77, "La": 5.48, "O": 65.75}, "method": "One cell of this glass, which learned potentials quenched from the melt and DFT then relaxed. One cell's values scatter about the glass's. Springs kept the hot anions from pairing. So fast a quench leaves more disorder than a real glass has, and the composition may really crystallise or unmix. VASP then calculated the cells in r²SCAN+rVV10 at one k-point, without spin. A cell counts as relaxed if no force is over 0.15 eV/Å. A learned potential proposes how the ions follow a strain or a field, and directions in which it slides are pinned. That can leave one cell's modulus a fifth too high. The moduli are Voigt's averages, an upper bound. Neighbours are counted within 1.32 times the cation's usual distance to its three nearest anions, and their means are over the cations. The mean bond length averages each kind of bond's median. The formation energy is from the elements' crystals and molecules, whose runs had their own cutoff and k-meshes, with no correction. The electrons' responses are plain r²SCAN's. The spectrum is of independent electrons on a finer mesh, with the empty bands raised by HSE06's shift. Tauc's line is fitted where α is 30,000 to 200,000 per cm, and no gap is given where it ends well below the cells' lowest transitions. The index is at 633 nm, from ε∞ in a finite field, with that spectrum's dispersion.", "check_against_measurements": {"summary": "Against measurements on dense films and bulk glasses of oxides and oxynitrides, this method's mean error, and its root-mean-square error in a change, were: density 1% low and 5% (45 cases); Young's modulus 18% low and 21% (29 cases); index 1% high and 3% (34 cases); dielectric constant κ 3% low and 37% (76 cases); Tauc gap 13% low and 23% (31 cases, and 1 with no value). Over amorphous materials of all sorts, they were 1% high and 2% for 50 bond lengths, and 1% high and 13% for 53 coordination numbers. No formation energy or thermal conductivity was compared.", "properties": {"density": {"bar": "met", "least_change_taken_as_resolved": "12%"}, "Young's modulus": {"bar": "missed, with an error in a change of 21% (23% among films), against a bar of 11% and 64% for predicting no change", "least_change_taken_as_resolved": "26%"}, "refractive index": {"bar": "missed, with an error in a change of 4.1% among films, against a bar of 3.5% and 19% for predicting no change", "least_change_taken_as_resolved": "7%"}, "dielectric constant κ": {"bar": "missed, with an error in a change of 37% (45% among films), against a bar of 15% and 90% for predicting no change", "least_change_taken_as_resolved": "57%"}, "Tauc gap": {"bar": "missed, with an error in a change of 23%, against a bar of 9% and 39% for predicting no change", "least_change_taken_as_resolved": "26%"}, "mean bond length": {"bar": "missed, with an error in a change of 2.7% among films, against a bar of 2% and 22% for predicting no change", "least_change_taken_as_resolved": "4%"}, "mean coordination number": {"bar": "missed, with an error in a change of 13% (15% among films), against a bar of 10% and 69% for predicting no change", "least_change_taken_as_resolved": "17%"}}}, "atoms_in_the_cell": {"Hf": 29, "La": 6, "O": 67}, "density_g_per_cm3": 8.885, "youngs_modulus_gpa": 138.299, "mean_coordination": 6.657, "mean_bond_length_angstrom": 2.193, "formation_energy_ev_per_atom": -3.771, "static_dielectric_constant": 20.026, "refractive_index": 2.081, "tauc_gap_ev": 5.487, "bulk_modulus_gpa": 134.905, "shear_modulus_gpa": 52.026, "electronic_dielectric_constant": 4.209, "hse06_gap_between_levels_at_gamma_ev": 5.335, "failures": [], "structure_from_the_learned_potential": {"cubic_cell_side_angstrom": 11.001, "positions_angstrom": {"Hf": [[10.91, 4.012, 9.081], [3.637, 4.845, 6.277], [9.772, 1.376, 7.626], [2.767, 10.871, 3.635], [1.051, 8.617, 2.233], [8.676, 10.449, 1.757], [9.066, 7.98, 4.217], [6.622, 6.046, 4.663], [6.594, 2.721, 6.216], [7.208, 7.352, 1.571], [6.911, 8.896, 9.847], [0.68, 6.142, 5.313], [2.703, 8.605, 5.785], [8.016, 2.331, 3.4], [6.724, 0.892, 8.625], [3.224, 2.566, 9.549], [9.243, 8.814, 7.549], [3.92, 10.752, 7.781], [8.558, 2.217, 0.163], [10.661, 10.789, 4.421], [3.803, 6.881, 3.14], [1.311, 7.035, 8.366], [2.421, 5.438, 0.348], [9.979, 7.484, 10.561], [4.201, 7.82, 8.598], [9.243, 4.712, 6.346], [10.113, 5.201, 2.534], [5.473, 4.145, 1.111], [4.836, 2.222, 3.541]], "La": [[0.776, 2.314, 1.262], [6.972, 5.003, 9.199], [4.792, 0.005, 0.638], [6.007, 9.931, 4.989], [0.91, 10.623, 9.684], [1.808, 2.189, 6.122]], "O": [[3.181, 6.677, 7.165], [9.09, 4.828, 8.399], [10.847, 7.032, 3.482], [1.661, 3.792, 10.307], [10.067, 10.487, 8.236], [1.315, 9.454, 4.247], [6.467, 1.441, 4.508], [4.604, 2.317, 1.543], [4.141, 4.226, 10.513], [4.562, 8.896, 6.762], [0.903, 7.874, 6.445], [8.341, 3.235, 5.174], [8.242, 6.199, 3.396], [10.43, 4.704, 4.557], [0.885, 4.735, 1.72], [9.246, 6.391, 1.087], [9.541, 6.75, 5.968], [5.907, 8.598, 0.637], [8.496, 1.711, 9.265], [2.453, 10.009, 1.82], [9.412, 9.447, 5.575], [3.818, 5.181, 1.911], [3.097, 3.604, 7.778], [2.44, 9.119, 8.236], [0.154, 1.926, 9.074], [4.777, 3.304, 5.473], [4.741, 0.178, 3.132], [7.649, 9.017, 2.999], [9.032, 0.593, 3.599], [6.31, 2.941, 8.156], [2.315, 7.165, 1.685], [10.998, 0.78, 6.077], [2.956, 10.723, 5.799], [7.069, 4.938, 6.376], [2.312, 6.973, 4.492], [9.34, 3.301, 2.238], [2.965, 1.896, 4.046], [6.544, 5.803, 0.513], [7.155, 7.794, 5.313], [8.473, 7.61, 9.151], [10.84, 8.286, 8.815], [2.026, 4.499, 5.33], [6.933, 10.901, 10.432], [9.959, 0.661, 0.693], [2.455, 1.026, 8.177], [4.759, 1.179, 9.426], [6.886, 3.262, 10.943], [0.877, 0.846, 3.24], [2.389, 1.213, 10.907], [4.849, 9.611, 9.326], [0.266, 8.784, 0.4], [10.137, 9.394, 2.845], [4.64, 5.929, 4.856], [0.55, 5.459, 7.403], [0.382, 6.029, 10.036], [7.481, 1.143, 1.719], [5.796, 6.943, 2.931], [9.943, 3.575, 10.786], [5.954, 7.144, 9.004], [7.479, 9.77, 8.026], [5.481, 0.602, 6.89], [10.492, 3.218, 7.033], [7.923, 1.251, 6.867], [3.94, 8.838, 4.054], [2.881, 6.808, 9.817], [8.464, 8.826, 0.406], [6.345, 3.721, 3.035]]}}, "structure_relaxed_by_dft": {"cubic_cell_side_angstrom": 10.979, "positions_angstrom": {"Hf": [[10.911, 4.006, 9.08], [3.649, 4.842, 6.276], [9.752, 1.381, 7.637], [2.748, 10.867, 3.628], [1.033, 8.576, 2.248], [8.64, 10.426, 1.747], [9.025, 7.943, 4.216], [6.596, 5.949, 4.605], [6.574, 2.687, 6.224], [7.215, 7.328, 1.567], [6.886, 8.861, 9.83], [0.684, 6.136, 5.292], [2.695, 8.595, 5.752], [8.006, 2.314, 3.408], [6.714, 0.864, 8.631], [3.23, 2.563, 9.522], [9.215, 8.795, 7.539], [3.898, 10.754, 7.763], [8.566, 2.226, 0.183], [10.612, 10.75, 4.429], [3.8, 6.882, 3.117], [1.311, 7.029, 8.341], [2.435, 5.44, 0.337], [9.957, 7.461, 10.53], [4.188, 7.825, 8.562], [9.24, 4.697, 6.342], [10.094, 5.18, 2.521], [5.479, 4.157, 1.108], [4.824, 2.231, 3.531]], "La": [[0.805, 2.316, 1.284], [6.961, 4.992, 9.168], [4.757, 10.971, 0.646], [6.01, 9.888, 4.985], [0.886, 10.604, 9.712], [1.77, 2.205, 6.073]], "O": [[3.166, 6.687, 7.118], [9.089, 4.802, 8.389], [10.825, 7.014, 3.461], [1.681, 3.776, 10.295], [10.036, 10.466, 8.228], [1.301, 9.443, 4.242], [6.454, 1.439, 4.496], [4.62, 2.328, 1.532], [4.16, 4.226, 10.478], [4.546, 8.898, 6.74], [0.9, 7.874, 6.426], [8.34, 3.211, 5.179], [8.238, 6.169, 3.36], [10.409, 4.692, 4.545], [0.897, 4.733, 1.72], [9.235, 6.361, 1.072], [9.53, 6.735, 5.951], [5.883, 8.575, 0.641], [8.468, 1.71, 9.263], [2.424, 9.989, 1.825], [9.361, 9.421, 5.571], [3.822, 5.177, 1.901], [3.079, 3.615, 7.765], [2.43, 9.113, 8.235], [0.143, 1.913, 9.11], [4.76, 3.291, 5.46], [4.722, 0.192, 3.125], [7.619, 9.0, 2.988], [8.984, 0.565, 3.601], [6.283, 2.929, 8.16], [2.325, 7.163, 1.642], [10.958, 0.771, 6.079], [2.945, 10.726, 5.777], [7.058, 4.911, 6.364], [2.286, 6.991, 4.433], [9.34, 3.275, 2.246], [2.938, 1.926, 3.987], [6.547, 5.806, 0.48], [7.133, 7.718, 5.27], [8.442, 7.582, 9.125], [10.808, 8.26, 8.795], [2.044, 4.519, 5.309], [6.936, 10.863, 10.445], [9.95, 0.648, 0.701], [2.443, 1.063, 8.149], [4.751, 1.163, 9.406], [6.898, 3.272, 10.934], [0.849, 0.862, 3.278], [2.408, 1.197, 10.895], [4.857, 9.598, 9.298], [0.249, 8.757, 0.413], [10.099, 9.362, 2.846], [4.617, 5.928, 4.834], [0.538, 5.459, 7.369], [0.403, 6.013, 10.015], [7.464, 1.16, 1.717], [5.795, 6.892, 2.906], [9.948, 3.593, 10.789], [5.928, 7.122, 8.973], [7.45, 9.761, 8.016], [5.467, 0.617, 6.872], [10.507, 3.202, 7.032], [7.911, 1.243, 6.871], [3.95, 8.829, 4.035], [2.885, 6.788, 9.775], [8.443, 8.787, 0.397], [6.337, 3.766, 3.062]]}}, "run_times": ["melt and quench on the learned potential PET-MAD-S 1.6 (with VASP's single points, to correct its pressure), 6 runs (97 to 102 atoms): 6,612 to 7,772 s each on 4 vCPUs (AMD EPYC).", "r²SCAN+rVV10 relaxation in VASP, 6 runs (97 to 102 atoms): 569 to 2,387 s each on 16 vCPUs (AMD EPYC, Intel Xeon).", "r²SCAN response to a field in VASP, 4 runs (97 to 102 atoms): 2,082 to 3,278 s each on 16 vCPUs (AMD EPYC).", "r²SCAN+rVV10 force constants in VASP, 4 runs (97 to 102 atoms): 812 to 1,218 s each on 16 vCPUs (AMD EPYC).", "r²SCAN+rVV10 elastic constants in VASP, 6 runs (97 to 102 atoms): 1,247 to 2,516 s each on 16 vCPUs (AMD EPYC).", "HSE06 levels in VASP, 4 runs (97 to 102 atoms): 256 to 518 s each on 16 vCPUs (AMD EPYC, Intel Xeon).", "r²SCAN optical spectrum in VASP, 4 runs (97 to 102 atoms): 723 to 1,432 s each on 16 vCPUs (AMD EPYC, Intel Xeon)."]}